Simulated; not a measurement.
{"formula": "NiSn2F6", "space_group": "P-3", "property": "effective masses", "method": {"name": "r²SCAN+U+rVV10 without spin–orbit coupling or phonons, as the bare bands' conductivity masses, averaged over each edge's carriers at 300 K", "program": "The DFT code and BoltzTraP2 26.3.1"}, "notes": ["A carrier's mass is the harmonic mean over directions.", "The distance to the next band is the least at one k-point, among the states within 0.1 eV of the edge.", "The masses are averaged over magnetic domains.", "The moments are held in their order, which a real crystal may have lost at 300 K. Another order, even of nearly the same energy, can halve or double a heavy mass.", "These masses can depend strongly on the U, and with the same U two codes differed by a quarter in one of our tests. Real carriers in such a crystal may hop as small polarons, which are left out.", "The remaining notes are on the crystal's structure and ground state.", "In our tests on five chlorides and bromides, the gap in r²SCAN with a U was up to 1.5 eV too narrow. We have tested no fluoride, whose gap may be several eV too narrow.", "r²SCAN+U+rVV10 can choose the wrong magnetic order, or give one to a crystal that really has none."], "caution": "Some of these results are doubtful; see the notes after them.", "values": {"electron_mass_mₑ": 4.7, "electron_masses_by_direction_mₑ": {"in the ab plane": 3.9, "along c": 8.0}, "electron_density_of_states_mass_mₑ": 5.4, "effective_density_of_conduction_states_at_300_K_per_cm3": 3.2e+20, "distance_to_the_next_conduction_band_of_its_spin_eV": 0.05, "hole_mass_mₑ": 4.8, "hole_masses_by_direction_mₑ": {"in the ab plane": 15, "along c": 2.0}, "hole_density_of_states_mass_mₑ": 9.3, "effective_density_of_valence_states_at_300_K_per_cm3": 7.1e+20, "distance_to_the_next_valence_band_of_its_spin_eV": 0.04}, "structure": {"cell": {"a": 5.816, "c": 4.27}, "sites": [["Ni", "1a", 0, 0, 0], ["Sn", "2d", "1/3", "2/3", 0.1655], ["F", "6g", 0.1157, 0.3534, 0.7892]], "relaxed_in": "r²SCAN+U+rVV10 (U = 2.4 eV on Ni)", "starting_structure": "a calculated one from the Alexandria database"}, "ground_state": {"method": "r²SCAN+U+rVV10", "program": "dft", "energy_above_hull_meV_per_atom": 95, "magnetic_order": "antiferromagnetic", "kind_of_order_is_decided_in_this_method": false}, "notes_on_the_results": {"notes": ["The magnetic cell is twice as large as the crystal's primitive cell. That folds the bands, so the next band can be the same one, brought from another wavevector.", "The remaining notes are on the crystal's structure and ground state.", "Another structure of this formula, one from Alexandria in space group C2/c, lies 8 meV per atom below the crystal.", "The magnetic order is undecided, since the lowest states are too close to rank with confidence.", "The gap depends on the order: in r²SCAN+U+rVV10 and on the same k-points, another state, with a net moment of 2.0 μB per formula unit, has a gap that is 0.14 eV narrower."], "on_the_method": {"known_error": "We have no test on magnets or on bands as narrow as its electrons' and holes', whose masses depend strongly on the functional and the U, and whose real carriers often hop as small polarons."}}, "run_times": {"this_property": ["r²SCAN+U+rVV10 single point with band energies, 5 runs (18 atoms, 192 k-points, spin-polarised): from 21 s (bands at 7 k-points) to 83 s (bands at 320 k-points) on 16 vCPUs (AMD EPYC), summing to 4.3 min.", "BoltzTraP2, band interpolation and Boltzmann transport (18 atoms, 14 bands, 383 irreducible k-points): 11 s on 4 vCPUs (Intel Xeon).", "Together these used 70 vCPU-minutes."]}}